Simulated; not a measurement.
{"formula": "LaZnGa", "space_group": "P6_3/mmc", "property": "plasma frequency and Fermi velocity", "method": {"name": "r²SCAN", "program": "The DFT code and BoltzTraP2 26.3.1", "known_error": "In our tests on 28 metals, its plasma frequencies missed the measured ones by 13% in the median and were mostly too high, most of all in the magnets Fe and FeSn, at 1.7 and 2.6 times the measured."}, "notes": ["BoltzTraP2 interpolated the bands from 135 irreducible k-points. The sums over the Fermi surface are at 300 K, without spin–orbit coupling. The plasma frequency is Drude's, unscreened. All electrons are taken to have one mean free path λ, which isn't calculated. Correlations that make electrons heavier are left out.", "The remaining notes are on the crystal's structure and ground state.", "A real form can lie above another if it is made at high pressure or temperature. DFT can also misrank two forms, as r²SCAN puts rutile above anatase, and hcp Co above bcc."], "caution": "The crystal's structure or ground state is in some doubt; see the notes after the results.", "structure": {"cell": {"a": 4.492, "c": 8.051}, "sites": [["La", "2a", 0, 0, 0], ["Zn", "2c", "1/3", "2/3", 0.25], ["Ga", "2d", "1/3", "2/3", 0.75]], "relaxed_in": "r²SCAN", "starting_structure": "a calculated one from the Materials Project"}, "values": {"plasma_frequency_eV": 2.81, "rms_fermi_velocity_1e5_m_per_s": 4.5, "resistivity_times_mean_free_path_1e-16_ohm_m2": 31.1, "lowest_plasma_frequency_eV": 2.08, "highest_plasma_frequency_eV": 3.12, "resistivity_times_mean_free_path_along_best_axis_1e-16_ohm_m2": 28.3, "resistivity_times_mean_free_path_along_worst_axis_1e-16_ohm_m2": 38.9}, "ground_state": {"method": "r²SCAN", "program": "dft", "energy_above_hull_meV_per_atom": 24, "magnetic_order": "none"}, "notes_on_the_results": {"notes": ["The plasma frequency is 3.12 eV in the ab plane and 2.08 along c, with a root mean square of 2.81.", "The resistivity times λ is 28.3 × 10⁻¹⁶ Ω m² in the ab plane and 38.9 along c, with a harmonic mean of 31.1.", "The remaining notes are on the crystal's structure and ground state.", "The crystal lies 24 meV per atom above another structure of this formula, one built by analogy with a form of ErZnGa, in space group P6_3mc."]}, "run_times": {"this_property": ["r²SCAN single point with band energies, 2 runs (6 atoms, 405 k-points): 11 s (bands at 64 k-points) and 14 s (bands at 135 k-points) on 4 vCPUs (AMD EPYC).", "r²SCAN single point with band energies (6 atoms, 405 k-points, bands at 320 k-points): 5 s on 16 vCPUs (AMD EPYC).", "BoltzTraP2, band interpolation and Boltzmann transport, 2 runs (6 atoms, 6 bands): 5 s (64 irreducible k-points) and 5 s (135 irreducible k-points) on 4 vCPUs (Intel Xeon).", "Together these used 3.7 vCPU-minutes."]}}